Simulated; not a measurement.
{"formula": "KSmP2S6", "space_group": "P2_1", "property": "Raman spectrum", "method": {"name": "harmonic modes at Γ, from force constants, Born charges and Raman tensors by perturbation theory in r²SCAN, with Placzek's formula for a powder's areas at 532 nm and 300 K, off resonance", "program": "Our DFT code, with our own scripts for the modes, their symmetries and their areas", "known_error": "In our tests on 40 insulators, half of 110 measured Raman lines were met within 1.4%, and nine in ten within 7%; the line of largest area was the one that is measured strongest in 8 of 10 crystals (whose spectra we took from memory), and no efficiency was set against a measured one."}, "notes": ["Strongest means of largest area. Widths aren't calculated, and a narrow line may stand taller.", "Only a few kinds of bond are examined in naming a mode's motion, so it may also stretch others.", "Our tests of these vibrations against measurement had no crystal with a partly filled 4f shell in the core.", "Stability away from Γ wasn't calculated.", "The remaining notes are on the crystal's structure and ground state.", "Sm is calculated as trivalent, with its 4f electrons held in the core, so their moment and levels are left out. Its PAW file is pslibrary's, regenerated with an added f projector that was set by agreement with VASP.", "Sm's empty 4f level may really lie below the conduction band, and narrow the gap.", "The gap in r²SCAN is usually too narrow, unless a real 4f level lies inside it."], "caution": "Some of these results are doubtful; see the notes after them.", "values": {"lines_allowed_by_symmetry": 57, "strongest_line_cm-1": 380, "strongest_line_percent_of_area": 26, "strongest_line_efficiency_1e-9_per_cm_per_sr": 720, "total_efficiency_1e-9_per_cm_per_sr": 2800, "lines": [{"frequency_cm-1": 60, "symmetry": "B", "area_percent_of_strongest": "<1", "kinetic_energy_and_motion": "K 43%, S 40%"}, {"frequency_cm-1": 63, "symmetry": "A", "area_percent_of_strongest": 4, "kinetic_energy_and_motion": "K 48%, S 36%"}, {"frequency_cm-1": 75, "symmetry": "A", "area_percent_of_strongest": 4, "kinetic_energy_and_motion": "S 39%, Sm 28%, K 28%"}, {"frequency_cm-1": 78, "symmetry": "A", "area_percent_of_strongest": 6, "kinetic_energy_and_motion": "K 63%, S 20%, Sm 16%"}, {"frequency_cm-1": 80, "symmetry": "A", "area_percent_of_strongest": 2, "kinetic_energy_and_motion": "Sm 55%, S 26%"}, {"frequency_cm-1": 81, "symmetry": "B", "area_percent_of_strongest": "<1", "kinetic_energy_and_motion": "Sm 41%, S 37%"}, {"frequency_cm-1": 91, "symmetry": "B", "area_percent_of_strongest": 3, "kinetic_energy_and_motion": "S 41%, K 30%, Sm 22%"}, {"frequency_cm-1": 92, "symmetry": "A", "area_percent_of_strongest": 2, "kinetic_energy_and_motion": "Sm 59%, K 28%"}, {"frequency_cm-1": 99, "symmetry": "B", "area_percent_of_strongest": "<1", "kinetic_energy_and_motion": "K 65%, S 16%, Sm 15%"}, {"frequency_cm-1": 107, "symmetry": "A", "area_percent_of_strongest": 16, "kinetic_energy_and_motion": "S 64%, Sm 24%"}, {"frequency_cm-1": 107, "symmetry": "B", "area_percent_of_strongest": 3, "kinetic_energy_and_motion": "K 59%, S 37%"}, {"frequency_cm-1": 114, "symmetry": "B", "area_percent_of_strongest": "<1", "kinetic_energy_and_motion": "S 52%, K 29%"}, {"frequency_cm-1": 117, "symmetry": "A", "area_percent_of_strongest": 3, "kinetic_energy_and_motion": "K 47%, S 33%"}, {"frequency_cm-1": 119, "symmetry": "A", "area_percent_of_strongest": 6, "kinetic_energy_and_motion": "S 45%, K 27%, P 17%"}, {"frequency_cm-1": 120, "symmetry": "B", "area_percent_of_strongest": 3, "kinetic_energy_and_motion": "S 59%, Sm 30%"}, {"frequency_cm-1": 125, "symmetry": "A", "area_percent_of_strongest": 12, "kinetic_energy_and_motion": "S 72%, P 17%"}, {"frequency_cm-1": 128, "symmetry": "B", "area_percent_of_strongest": 2, "kinetic_energy_and_motion": "S 48%, K 23%, Sm 18%"}, {"frequency_cm-1": 140, "symmetry": "A", "area_percent_of_strongest": 2, "kinetic_energy_and_motion": "S 69%, K 20%"}, {"frequency_cm-1": 141, "symmetry": "B", "area_percent_of_strongest": 2, "kinetic_energy_and_motion": "S 75%"}, {"frequency_cm-1": 149, "symmetry": "A", "area_percent_of_strongest": 10, "kinetic_energy_and_motion": "S 81%"}, {"frequency_cm-1": 152, "symmetry": "B", "area_percent_of_strongest": 2, "kinetic_energy_and_motion": "S 46%, Sm 42%; stretches Sm–S"}, {"frequency_cm-1": 155, "symmetry": "B", "area_percent_of_strongest": "<1", "kinetic_energy_and_motion": "S 85%; turns P₂S₆ groups"}, {"frequency_cm-1": 157, "symmetry": "A", "area_percent_of_strongest": 8, "kinetic_energy_and_motion": "S 83%"}, {"frequency_cm-1": 167, "symmetry": "A", "area_percent_of_strongest": 2, "kinetic_energy_and_motion": "S 79%; bends P₂S₆ groups"}, {"frequency_cm-1": 170, "symmetry": "B", "area_percent_of_strongest": 5, "kinetic_energy_and_motion": "S 84%; bends P₂S₆ groups"}, {"frequency_cm-1": 176, "symmetry": "B", "area_percent_of_strongest": 2, "kinetic_energy_and_motion": "S 87%; bends P₂S₆ groups"}, {"frequency_cm-1": 177, "symmetry": "A", "area_percent_of_strongest": 3, "kinetic_energy_and_motion": "S 85%; bends P₂S₆ groups"}, {"frequency_cm-1": 196, "symmetry": "B", "area_percent_of_strongest": 10, "kinetic_energy_and_motion": "S 88%; bends P₂S₆ groups"}, {"frequency_cm-1": 196, "symmetry": "A", "area_percent_of_strongest": 14, "kinetic_energy_and_motion": "S 89%; bends P₂S₆ groups"}, {"frequency_cm-1": 205, "symmetry": "A", "area_percent_of_strongest": 5, "kinetic_energy_and_motion": "S 95%; bends P₂S₆ groups"}, {"frequency_cm-1": 212, "symmetry": "B", "area_percent_of_strongest": 11, "kinetic_energy_and_motion": "S 94%; bends P₂S₆ groups"}, {"frequency_cm-1": 231, "symmetry": "A", "area_percent_of_strongest": 32, "kinetic_energy_and_motion": "S 91%; bends P₂S₆ groups"}, {"frequency_cm-1": 234, "symmetry": "B", "area_percent_of_strongest": 3, "kinetic_energy_and_motion": "S 88%; bends P₂S₆ groups"}, {"frequency_cm-1": 238, "symmetry": "A", "area_percent_of_strongest": 5, "kinetic_energy_and_motion": "S 91%; bends P₂S₆ groups"}, {"frequency_cm-1": 251, "symmetry": "B", "area_percent_of_strongest": 4, "kinetic_energy_and_motion": "S 89%; bends P₂S₆ groups"}, {"frequency_cm-1": 258, "symmetry": "B", "area_percent_of_strongest": 5, "kinetic_energy_and_motion": "S 81%, P 17%; bends P₂S₆ groups"}, {"frequency_cm-1": 259, "symmetry": "A", "area_percent_of_strongest": 9, "kinetic_energy_and_motion": "S 92%; bends P₂S₆ groups"}, {"frequency_cm-1": 260, "symmetry": "A", "area_percent_of_strongest": 10, "kinetic_energy_and_motion": "S 80%, P 19%; bends P₂S₆ groups"}, {"frequency_cm-1": 265, "symmetry": "B", "area_percent_of_strongest": 2, "kinetic_energy_and_motion": "S 83%; bends P₂S₆ groups"}, {"frequency_cm-1": 280, "symmetry": "B", "area_percent_of_strongest": 5, "kinetic_energy_and_motion": "S 79%, P 21%; bends P₂S₆ groups"}, {"frequency_cm-1": 281, "symmetry": "A", "area_percent_of_strongest": 16, "kinetic_energy_and_motion": "S 81%, P 18%; bends P₂S₆ groups"}, {"frequency_cm-1": 291, "symmetry": "A", "area_percent_of_strongest": 5, "kinetic_energy_and_motion": "S 64%, P 34%; bends P₂S₆ groups"}, {"frequency_cm-1": 292, "symmetry": "B", "area_percent_of_strongest": 6, "kinetic_energy_and_motion": "S 72%, P 27%; bends P₂S₆ groups"}, {"frequency_cm-1": 379, "symmetry": "B", "area_percent_of_strongest": 6, "kinetic_energy_and_motion": "S 79%, P 21%; stretches P–P"}, {"frequency_cm-1": 380, "symmetry": "A", "area_percent_of_strongest": 100, "kinetic_energy_and_motion": "S 78%, P 22%; stretches P–P"}, {"frequency_cm-1": 439, "symmetry": "A", "area_percent_of_strongest": 3, "kinetic_energy_and_motion": "S 77%, P 23%; stretches P–S symmetrically"}, {"frequency_cm-1": 444, "symmetry": "B", "area_percent_of_strongest": "<1", "kinetic_energy_and_motion": "S 78%, P 22%; stretches P–S symmetrically"}, {"frequency_cm-1": 532, "symmetry": "B", "area_percent_of_strongest": 2, "kinetic_energy_and_motion": "P 72%, S 28%; stretches P–S"}, {"frequency_cm-1": 539, "symmetry": "A", "area_percent_of_strongest": 9, "kinetic_energy_and_motion": "P 71%, S 28%; stretches P–S"}, {"frequency_cm-1": 544, "symmetry": "A", "area_percent_of_strongest": 5, "kinetic_energy_and_motion": "P 65%, S 35%; stretches P–S antisymmetrically"}, {"frequency_cm-1": 555, "symmetry": "B", "area_percent_of_strongest": 2, "kinetic_energy_and_motion": "P 65%, S 34%; stretches P–S antisymmetrically"}, {"frequency_cm-1": 573, "symmetry": "B", "area_percent_of_strongest": 2, "kinetic_energy_and_motion": "P 61%, S 38%; stretches P–S antisymmetrically"}, {"frequency_cm-1": 575, "symmetry": "A", "area_percent_of_strongest": 4, "kinetic_energy_and_motion": "P 60%, S 39%; stretches P–S antisymmetrically"}, {"frequency_cm-1": 604, "symmetry": "A", "area_percent_of_strongest": 4, "kinetic_energy_and_motion": "P 63%, S 37%; stretches P–S antisymmetrically"}, {"frequency_cm-1": 609, "symmetry": "B", "area_percent_of_strongest": "<1", "kinetic_energy_and_motion": "P 63%, S 37%; stretches P–S antisymmetrically"}, {"frequency_cm-1": 657, "symmetry": "B", "area_percent_of_strongest": 1, "kinetic_energy_and_motion": "P 64%, S 36%; stretches P–S antisymmetrically"}, {"frequency_cm-1": 662, "symmetry": "A", "area_percent_of_strongest": 4, "kinetic_energy_and_motion": "P 63%, S 37%; stretches P–S antisymmetrically"}], "optical_modes_by_where_symmetry_allows_them": {"Raman and infrared": "29A + 28B"}, "mean_electronic_permittivity": 4.7}, "structure": {"cell": {"a": 6.544, "b": 7.438, "c": 10.055, "beta": 92.9}, "sites": [["K", "2a", 0.1908, 0, 0.5008], ["Sm", "2a", 0.2866, 0.2254, 0.9972], ["P", "2a", 0.1729, 0.714, 0.8298], ["P", "2a", 0.3002, 0.4917, 0.7098], ["S", "2a", 0.0953, 0.2999, 0.2512], ["S", "2a", 0.0974, 0.2919, 0.7318], ["S", "2a", 0.1344, 0.5992, 0.0124], ["S", "2a", 0.3322, 0.5789, 0.5268], ["S", "2a", 0.3986, 0.9059, 0.8344], ["S", "2a", 0.4445, 0.923, 0.1728]], "relaxed_in": "r²SCAN", "starting_structure": "a calculated one from the Open Quantum Materials Database"}, "ground_state": {"method": "r²SCAN", "program": "our DFT code", "energy_above_hull_meV_per_atom": 0, "magnetic_order_without_4f_moments": "none"}, "notes_on_the_results": {"notes": ["In the vibration at 380 cm⁻¹, with the largest move of an atom taken as 0.1 Å, the first-order changes of length include +0.04 to +0.09 Å for P–S (1.97 to 2.06 Å long, and changing most at 2.05), +0.15 Å for P–P (2.23 Å long), −0.05 to +0.02 Å for Sm–S (2.91 to 3.01 Å long, and changing most at 3.01) and −0.04 to +0.01 Å for K–S (3.20 to 3.81 Å long, and changing most at 3.27).", "For the three strongest lines, the sites with at least 15% of the kinetic energy are: S3 (18%), S5 (16%), S1 (16%) and P2 (15%) in the A line at 380 cm⁻¹; S5 (36%), S3 (24%) and S6 (20%) in the A line at 231 cm⁻¹; S2 (30%) and S6 (23%) in the A line at 281 cm⁻¹. An element's sites are numbered in the structure's order.", "With a least direct gap of only 2.95 eV in r²SCAN, the Raman strengths are rough, and in our test a gap of 1.2 eV gave ZnO the wrong strongest line. They grow fast as a gap narrows, so any error in the gap shows in them, and a laser of 2.33 eV that is near the real gap, or above it, gives other strengths, by resonance.", "Polar modes are given at their transverse frequencies, with only the Raman area that is scattered within about 15 cm⁻¹ of those. Their longitudinal and oblique waves scatter at other frequencies, up to 674 cm⁻¹, and are left out of the lines, the total and the shares."]}, "run_times": {"this_property": ["Our DFT code, r²SCAN DFPT Γ-point phonons, permittivity and Born charges with their ground state (20 atoms, 36 k-points, 144-point k-mesh for the field's response in a reduced basis): 12 min on 16 vCPUs (AMD EPYC).", "Our DFT code, r²SCAN DFPT Raman tensors and χ⁽²⁾ with their ground state (20 atoms, 36 k-points, 144-point k-mesh for the field's response in a reduced basis): 16 min on 16 vCPUs (AMD EPYC).", "Together these used 7.6 vCPU-hours."]}}